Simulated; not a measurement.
{"formula": "K3SmAs2S8", "space_group": "C2/c", "property": "relaxed structure and ground state", "method": {"name": "r²SCAN", "program": "VASP 6.6.1", "in_general": "The crystal is relaxed with density functional theory in VASP, a plane-wave PAW code, using r²SCAN, a meta-GGA functional, with spin. DFT starts from a learned potential's guess (PET-MAD or PET-OMat) where that lies near the starting structure, and from the starting structure too where the guess goes far. A few collinear magnetic orders are tried wherever a moment survives, and the relaxation keeps the starting symmetry unless such an order lowers it. All this is at 0 K, for perfectly ordered crystals, without zero-point energy, spin–orbit coupling, a Hubbard U or long-range dispersion forces. VASP gives the energies, forces and stresses, and our own optimiser moves the atoms and the cell, with the stress corrected for the finite cutoff.", "caveats": ["Sm's empty 4f level may really lie below the conduction band, and narrow the gap.", "Holding 4f in the core leaves false steps in formation energy. Beyond La's own error against measurement, our sesquioxides in plain r²SCAN are bound too weakly by 0.4 eV for each Pr, 0.2 for Nd and 0.1 for Sm, Gd or Lu, and too strongly by 0.1 for Tb to Er and 0.25 for Tm.", "The steps are smaller in halides and alloys. The energy above competing phases mostly cancels these steps. A frozen 4f shell overstates the lanthanides' contraction. In our r²SCAN tests against measured cells, insulators' volumes were typically 2% too large with Pr or Nd and 1 to 2% too small with Dy to Tm, against 0.5% too large with Y, La or Lu.", "Our PAW files hold the 4f electrons of Sm in the core, as those of a trivalent ion, so its 4f moments and levels are left out unless a method treats that shell by name."]}, "notes": ["Sm is calculated as trivalent, with its 4f electrons held in the core, so their moment and levels are left out."], "values": {"volume_Å3_per_atom": 28.14, "density_g_per_cm3": 2.84, "band_gap_eV": 2.08, "least_direct_gap_eV": 2.22, "magnetic_order_without_4f_moments": "none"}, "structure": {"cell": {"a": 10.456, "b": 18.992, "c": 8.907, "beta": 117}, "sites": [["K", "4a", 0, 0, 0], ["K", "4e", 0, 0.2398, 0.25], ["K", "4e", 0, 0.4956, 0.25], ["Sm", "4e", 0, 0.7432, 0.25], ["As", "8f", 0.2186, 0.3765, 0.103], ["S", "8f", 0.0114, 0.3564, 0.5192], ["S", "8f", 0.1831, 0.1765, 0.6539], ["S", "8f", 0.2009, 0.1722, 0.0592], ["S", "8f", 0.246, 0.0126, 0.8726]], "relaxed_in": "r²SCAN", "starting_structure": "a measured one from the Crystallography Open Database", "before_relaxation": {"space_group": "C2/c", "cell": {"a": 10.374, "b": 18.823, "c": 8.848, "beta": 117.01}, "sites": [["K", "4a", 0, 0, 0], ["K", "4e", 0, 0.2362, 0.25], ["K", "4e", 0, 0.495, 0.25], ["Sm", "4e", 0, 0.743, 0.25], ["As", "8f", 0.218, 0.3769, 0.104], ["S", "8f", 0.0129, 0.3562, 0.5177], ["S", "8f", 0.1835, 0.1768, 0.6524], ["S", "8f", 0.2008, 0.1718, 0.0593], ["S", "8f", 0.2461, 0.0115, 0.8716]]}}, "measured": ["Measured at 220 K: a = 10.374 Å, b = 18.823 Å, c = 8.848 Å and β = 117.01° (Wu et al., Inorganic Chemistry, 2006; COD 4332844). The relaxed volume is 2.4% larger. In the measured cell, the relaxed fractional coordinates put every atom within 0.07 Å of its measured place."], "notes_on_the_results": {"notes": ["Relaxed K₃SmAs₂S₈: space group C2/c, 28 atoms in the primitive cell, 28.14 Å³ per atom, 2.84 g/cm³", "Neighbours: K1 has 8 S (2 at 3.15, 2 at 3.26 and 4 at 3.79 Å). K2 and K3 have 8 S at 3.22 to 3.53 Å. Sm has 8 S at 2.84 to 3.11 Å. As has 4 S (1 at 2.13 and 3 at 2.18 Å) [AsS₄ tetrahedron, angles 105 to 113°]. S1 and S2 have 1 As at 2.18 Å, 1 Sm at 2.84 to 2.86 Å and 3 K at 3.23 to 3.79 Å. S3 has 1 As at 2.18 Å, 2 Sm at 3.05 and 3.11 Å and 2 K at 3.49 and 3.79 Å. S4 has 1 As at 2.13 Å and 4 K at 3.15 to 3.30 Å. The shortest K–As distance is 3.81 Å.", "DFT ends in this structure both from the starting structure and from a learned potential's guess.", "Formation energy: −1.088 eV per atom, from bcc K (space group Im-3m), rhombohedral Sm (space group R-3m), black As (space group Cmce, not its usual form) and orthorhombic S₈ (space group Fddd).", "Holding 4f in the core leaves false steps in formation energy. Beyond La's own error against measurement, our sesquioxides in plain r²SCAN are bound too weakly by 0.4 eV for each Pr, 0.2 for Nd and 0.1 for Sm, Gd or Lu, and too strongly by 0.1 for Tb to Er and 0.25 for Tm. The steps are smaller in halides and alloys. The energy above competing phases mostly cancels these steps. A frozen 4f shell overstates the lanthanides' contraction. In our r²SCAN tests against measured cells, insulators' volumes were typically 2% too large with Pr or Nd and 1 to 2% too small with Dy to Tm, against 0.5% too large with Y, La or Lu. Sm's empty 4f level may really lie below the conduction band, and narrow the gap.", "Magnetism: no moments survive from a start with parallel spins. Sm's 4f moment is left out, since its 4f electrons are held in the core.", "Band gap (r²SCAN): 2.08 eV, indirect, from the zone-boundary point k = (0, 1, 0) to Γ. The least direct gap is 2.22 eV, at the zone-boundary point k = (0, 1, 0). Here k is in the reciprocal axes of the conventional cell."]}, "run_times": {"this_calculation": ["The learned potential PET-OMat, first guess at the structure, which DFT may not use (28 atoms): 13 s on 4 vCPUs (AMD EPYC).", "VASP, r²SCAN single point, 2 runs (28 atoms, 6 k-points, spin-polarised, light settings): 11 min each on 4 vCPUs (AMD EPYC).", "VASP, r²SCAN single point (28 atoms, 36 k-points): 4.9 min on 16 vCPUs (AMD EPYC).", "The learned potential PET-OMat, finite-difference Hessian to precondition DFT's relaxation, 2 runs (28 atoms): 15 to 18 s each on 4 vCPUs (AMD EPYC).", "VASP, r²SCAN relaxation, 2 runs (28 atoms, 3 steps): 6.0 min (4 k-points) and 7.4 min (6 k-points) on 16 vCPUs (Intel Xeon).", "VASP, r²SCAN single point with band energies (28 atoms, 16 k-points, bands at 55 k-points): 13 min on 16 vCPUs (Intel Xeon).", "Together these used 9.9 vCPU-hours."]}}